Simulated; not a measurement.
{"formula": "Tl3V2Cl7", "space_group": "Cmmm", "property": "magnetic ground state among collinear orders", "method": {"name": "r²SCAN+U+rVV10 (U = 1 eV on V)", "program": "dft", "known_error": "On oxides and halides with a U in our tests, it told rightly whether a magnet has a net moment or is an antiferromagnet in 158 of 184, missed measured ordered moments by 0.3 μB on average, and gave an order to 10 of 11 that really have none. Its competing phases and elements may have used any of our builds. Put on one zero, their energies agreed within 0.13 meV per atom in nine of ten, but about one magnetic run in fifty ended in another state."}, "notes": ["The moments are spins alone, and a site's is that within a sphere whose radius is about 0.4 of its atom's shortest bond.", "The values with spin–orbit coupling rest on a further run, with no atom moved and the spins started along c. All the others leave it out.", "In our tests on five chlorides and bromides, the gap in r²SCAN with a U was up to 1.5 eV too narrow.", "With spin–orbit coupling a gap in r²SCAN+U+rVV10 is usually too narrow, so it needn't be nearer the real one than the gap without."], "caution": "Some of these results are doubtful; see the notes after them.", "values": {"magnetic_order": "antiferromagnetic", "kind_of_order_is_decided_in_this_method": true, "net_moment_μB_per_formula_unit": 0.0, "site_moments_μB": {"V": [2.45, -2.45]}, "with_spin_orbit": {"sizes_of_spin_moments_μB": {"V": 2.45}}, "without_it_on_the_same_k_points": {"sizes_of_spin_moments_μB": {"V": 2.45}}, "list_of_orders": [{"order": "the ground state's order (spins opposed in all of the V–V pairs at 4.89 Å, all at 4.96 Å, all at 5.04 Å and half at 7.73 Å)", "energy_meV_per_magnetic_atom": -39}, {"order": "spins opposed in all of the V–V pairs at 4.89 Å, all at 4.96 Å, none at 5.04 Å and half at 7.73 Å", "energy_meV_per_magnetic_atom": -33}, {"order": "spins opposed in all of the V–V pairs at 4.89 Å, none at 4.96 Å, all at 5.04 Å and none at 7.73 Å", "energy_meV_per_magnetic_atom": -26}, {"order": "spins opposed in all of the V–V pairs at 4.89 Å, none at 4.96 Å, all at 5.04 Å and all at 7.73 Å", "energy_meV_per_magnetic_atom": -26}, {"order": "parallel spins", "energy_meV_per_magnetic_atom": 0}]}, "structure": {"cell": {"a": 4.951, "b": 24.746, "c": 4.87}, "sites": [["Tl", "2a", 0, 0, 0], ["Tl", "4i", 0, 0.1902, 0], ["V", "4j", 0, 0.3986, 0.5], ["Cl", "2c", 0.5, 0, 0.5], ["Cl", "4i", 0, 0.4005, 0], ["Cl", "4j", 0, 0.0989, 0.5], ["Cl", "4j", 0, 0.3001, 0.5]], "relaxed_in": "r²SCAN+U+rVV10 (U = 1 eV on V)", "starting_structure": "a calculated one from the Alexandria database"}, "ground_state": {"method": "r²SCAN+U+rVV10", "program": "dft", "energy_above_hull_meV_per_atom": 32}, "notes_on_the_results": {"notes": ["By their coarse meshes of k-points, the list's energies can be several meV off.", "The crystal's strongest bonds, judged by their lengths, formed layers before its relaxation, and now form a three-dimensional network.", "Spins are opposed in all of the V–V pairs at 4.87 Å and in all at 4.95 Å. The pairs that Cl bridges at over 140° are V–Cl–V at 4.87 to 5.02 Å (177 to 180°), all opposed.", "This is the lowest state found from 13 collinear starts. The list's distances and energies, per V, are from rougher runs with fewer k-points, on the structure relaxed from parallel spins. With the two compared states relaxed and with the full k-points, this state lies 40 meV per V below parallel spins. The list leaves out further states, from −21 up."]}}